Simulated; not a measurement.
{"formula": "TlNiInCl6", "space_group": "P312", "property": "effective masses", "method": {"name": "r²SCAN+U+rVV10 without spin–orbit coupling or phonons, as the bare bands' conductivity masses, averaged over each edge's carriers at 300 K", "program": "The DFT code and BoltzTraP2 26.3.1"}, "notes": ["A carrier's mass is the harmonic mean over directions.", "The distance to the next band is the least at one k-point, among the states within 0.1 eV of the edge.", "The masses are averaged over magnetic domains.", "Spin–orbit coupling on its heavy atoms can change the masses markedly.", "The moments are held in their order, which a real crystal may have lost at 300 K. Another order, even of nearly the same energy, can halve or double a heavy mass.", "These masses can depend strongly on the U, and with the same U two codes differed by a quarter in one of our tests. Real carriers in such a crystal may hop as small polarons, which are left out.", "The remaining notes are on the crystal's structure and ground state.", "In our tests on five chlorides and bromides, the gap in r²SCAN with a U was up to 1.5 eV too narrow.", "r²SCAN+U+rVV10 can choose the wrong magnetic order, or give one to a crystal that really has none."], "caution": "Some of these results are doubtful; see the notes after them.", "values": {"electron_mass_mₑ": 11, "electron_masses_by_direction_mₑ": {"in the ab plane": 13, "along c": 9.5}, "electron_density_of_states_mass_mₑ": 9.6, "effective_density_of_conduction_states_at_300_K_per_cm3": 7.4e+20, "distance_to_the_next_conduction_band_of_its_spin_eV": 0.0, "hole_mass_mₑ": 1.1, "hole_masses_by_direction_mₑ": {"in the ab plane": 1.6, "along c": 0.69}, "hole_density_of_states_mass_mₑ": 1.7, "effective_density_of_valence_states_at_300_K_per_cm3": 5.7e+19, "distance_to_the_next_valence_band_of_its_spin_eV": 0.11}, "structure": {"cell": {"a": 6.38, "c": 7.031}, "sites": [["Tl", "1a", 0, 0, 0], ["Ni", "1d", "1/3", "2/3", 0.5], ["In", "1f", "2/3", "1/3", 0.5], ["Cl", "6l", 0.013, 0.3733, 0.7004]], "relaxed_in": "r²SCAN+U+rVV10 (U = 2.4 eV on Ni)", "starting_structure": "a calculated one from the Alexandria database"}, "ground_state": {"method": "r²SCAN+U+rVV10", "program": "dft", "energy_above_hull_meV_per_atom": 28, "magnetic_order": "antiferromagnetic"}, "notes_on_the_results": {"notes": ["The magnetic cell is twice as large as the crystal's primitive cell. That folds the bands, so the next band can be the same one, brought from another wavevector."], "on_the_method": {"known_error": "We have no test on magnets or on bands as narrow as its electrons', whose masses depend strongly on the functional and the U, and whose real carriers often hop as small polarons."}}, "run_times": {"this_property": ["r²SCAN+U+rVV10 single point with band energies, 6 runs (18 atoms, 96 k-points, spin-polarised): from 28 s (bands at 2 k-points) to 5.0 min (bands at 271 k-points) on 16 vCPUs (Intel Xeon), summing to 15 min.", "BoltzTraP2, band interpolation and Boltzmann transport (18 atoms, 8 bands, 524 irreducible k-points): 5 s on 4 vCPUs (AMD EPYC).", "Together these used 4.0 vCPU-hours."]}}